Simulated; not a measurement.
{"formula": "La2Cu7Al", "space_group": "P-4m2", "property": "Bader charges", "method": {"name": "r²SCAN, with Bader's analysis of the density", "program": "our DFT code", "known_error": "In our tests on over 100 crystals, our DFT code's and VASP's mean charges of an element differed by 0.01 e in the median, and by about 0.3 e at most, in perchlorates, where our DFT code's match a calculation with all the electrons."}, "notes": ["Sites are numbered by element in the order of the structure's list, and are given only where an element's atoms differ by 0.05 e or more.", "A Bader charge is not an oxidation state: in a salt it's usually smaller, and in an alloy it also counts how the atoms share the space.", "Our own script averages the atoms' charges, and gives any maximum of the density on a bond between two like atoms of a non-metal or metalloid to those atoms.", "Electrons between the atoms, as in an electride, count as an atom's unless the density has a maximum there."], "structure": {"cell": {"a": 4.141, "c": 10.135}, "sites": [["La", "2g", 0, 0.5, 0.2431], ["Cu", "1a", 0, 0, 0], ["Cu", "1b", 0.5, 0.5, 0], ["Cu", "1c", 0.5, 0.5, 0.5], ["Cu", "2g", 0, 0.5, 0.6329], ["Cu", "2g", 0, 0.5, 0.8747], ["Al", "1d", 0, 0, 0.5]], "relaxed_in": "r²SCAN", "starting_structure": "a calculated one from the Alexandria database"}, "values": {"mean_charges_e": {"La": 1.51, "Cu": -0.58, "Al": 1.05}, "charges_of_unlike_sites_e": {"Cu1": -0.3, "Cu2": -0.31, "Cu3": -0.38, "Cu4": -1.08, "Cu5": -0.45}, "mean_basin_volumes_Å3": {"La": 21.8, "Cu": 16.9, "Al": 11.8}}, "ground_state": {"method": "r²SCAN", "program": "our DFT code", "energy_above_hull_meV_per_atom": 65, "magnetic_order": "none"}, "run_times": {"this_property": ["Our DFT code, r²SCAN single point with Bader charges (10 atoms, 486 k-points): 51 s on 4 vCPUs (AMD EPYC)."]}}